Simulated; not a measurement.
{"formula": "HfAs8O18", "space_group": "C2/c", "property": "point defect", "of": {"defect": "interstitial H"}, "method": {"name": "HSE06 supercell at one k-point, with the atoms held where r²SCAN left them after a search in PBEsol, and corrected for its size", "program": "VASP 6.6.1, with our DFT code for the band gap and the permittivities, and pydefect 0.10.1 for the correction"}, "notes": ["Charges from +1 to −1 were calculated, in a supercell of 108 atoms whose images lie 9.3 Å apart. There, at one mean-value k-point, away from Γ, VASP relaxed twelve defect structures with PBEsol, and then, with r²SCAN, the best at each charge that the defect held. A relaxation stops, often at its first step in the second functional, once it is predicted to gain under 4 meV more in the first or 8 meV in the second, and that gain is counted. One that runs out of steps may have up to 50 meV left. The size correction (after Kumagai and Oba) uses a static permittivity of 8.6 to 10.4 by axis.", "VASP then ran HSE06 on four of the defect's structures and on the perfect cell, with the atoms held. Those are the states that were stable in r²SCAN or might become so, and the hybrid hasn't tested any other charge. The valence-band top is the perfect cell's highest level, moved by r²SCAN's step from its k-point to the true top, and the gap of 5.1 eV is HSE06's by our DFT code. These values leave out spin–orbit coupling, which hardly changes the ground state's gap.", "Only its likeliest places were calculated, so a lower one may have been missed. Only the nearest neighbours are listed, so longer bonds may be left out.", "The remaining notes are on the crystal's structure and ground state.", "The gap in r²SCAN is typically 20 to 30% too narrow, by our tests."], "caution": "Some of these results are doubtful; see the notes after them.", "structure": {"cell": {"a": 17.928, "b": 4.88, "c": 17.132, "beta": 98.29}, "sites": [["Hf", "4e", 0, 0.2089, 0.25], ["As", "8f", 0.0029, 0.284, 0.6007], ["As", "8f", 0.125, 0.3014, 0.4823], ["As", "8f", 0.1425, 0.2919, 0.7741], ["As", "8f", 0.1953, 0.3327, 0.1364], ["O", "8f", 0.0355, 0.0245, 0.8559], ["O", "8f", 0.0458, 0.4593, 0.1542], ["O", "8f", 0.0672, 0.1385, 0.5476], ["O", "8f", 0.0687, 0.3878, 0.9718], ["O", "8f", 0.0898, 0.4639, 0.3072], ["O", "8f", 0.0984, 0.0259, 0.7276], ["O", "8f", 0.1955, 0.4354, 0.5558], ["O", "8f", 0.2021, 0.1931, 0.8572], ["O", "8f", 0.206, 0.4108, 0.7153]], "relaxed_in": "r²SCAN", "starting_structure": "a guess, made by putting other elements into another crystal's structure, and relaxing or resizing it with learned potentials"}, "values": {"host_band_gap_eV": 5.14, "stable_charges": [1, -1], "transition_levels": [{"charges": "+1/-1", "above_valence_band_eV": 3.03, "below_conduction_band_eV": 2.12}]}, "ground_state": {"method": "r²SCAN", "program": "our DFT code", "energy_above_hull_meV_per_atom": 0, "magnetic_order": "none"}, "notes_on_the_results": {"notes": ["As the Fermi level rises through the gap, the defect's charge goes from +1 to −1. (+1/−1) lies 3.03 eV above the valence-band top and 2.12 eV below the conduction-band bottom. It takes more than one electron at once (negative U), and there the charge 0 lies 0.36 eV higher.", "Counting from the valence-band top, the study from r²SCAN's energies, in the same gap, has (+1/−1) at 2.90 eV.", "At a charge of +1, it has 1 O at 0.97 Å. At a charge of −1, it has 1 O at 0.97 Å, and one O atom has moved 0.7 Å off its site.", "In r²SCAN the lowest state at a charge of −1 came from the proton's own structure, and lies 0.63 eV below the best from the other starting structures. From +1 to that state the H stays bonded to O, and one As–O bond lengthens from 1.78 to 2.64 Å.", "HSE06 often makes so wide a gap too narrow, by a few tenths of an eV or, in the widest, by over 2 eV, so levels may lie further from one edge or both than is given, and one just inside the true gap may be missed."], "on_the_method": {"known_error": "This sort of defect wasn't checked systematically, but donors' levels deeper than 0.1 eV were 0.3 eV from measured ones on average, and anion vacancies' 0.5 eV."}}, "run_times": {"this_property": ["Our DFT code, HSE06 single point with band energies (54 atoms, 15 k-points, bands at 5 k-points): 4.8 min on 32 vCPUs (AMD EPYC).", "Our DFT code, r²SCAN single point with band energies (54 atoms, 36 k-points, bands at 4 k-points): 12 s on 16 vCPUs (AMD EPYC).", "Our DFT code, r²SCAN DFPT Γ-point phonons, permittivity and Born charges with their ground state (54 atoms, 15 k-points, further k-points of its own for the field's response): 7.5 min on 16 vCPUs (Intel Xeon).", "pydefect, finite-size charge corrections, 16 runs: 2 to 4 s each on 4 vCPUs, summing to 41 s.", "Its runs, timed or not, include those on the perfect crystal, and the semilocal search for the defect's structures."]}}